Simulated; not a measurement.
{"formula": "Tl2PtRh2Se6", "space_group": "C2/m", "property": "relaxed structure and formation energy", "method": {"name": "r²SCAN+rVV10", "program": "our DFT code"}, "notes": ["A learned potential took the relaxation's first steps, and DFT finished it. No distortion of lower symmetry was looked for, except any that an order of spins or orbitals brings, so the crystal may be unstable against one.", "The values with spin–orbit coupling rest on a further run, with no atom moved. All the others leave it out. In our tests on six compounds, our DFT code and VASP differed by 0.01 eV per atom on average in the coupling's effect on the formation energy.", "The hull is built from a list of measured and predicted phases of these elements, in the same method. Most of those were relaxed by a learned potential and then loosely by DFT, which in a few left the potential's cell as it was.", "In our tests the cohesive energies of 22 transition metals missed by 0.4 eV per atom on average, and a compound carries its elements' errors in proportion.", "Without spin–orbit coupling, which lowers free atoms of Tl, Pb, Bi and Po, the cohesive energy is too high.", "A label such as Se1 counts that element's sites, in the structure's order.", "The formation energy is relative to hcp Tl, fcc Pt, fcc Rh and trigonal Se.", "Our list of phases has no other structure of this formula, so none was compared.", "Without spin–orbit coupling, a narrow gap in r²SCAN+rVV10 of a compound of Sb, Te, Hg or Tl can be too wide as well as too narrow."], "caution": "Some of these results are doubtful; see the notes after them.", "structure": {"cell": {"a": 6.483, "b": 11.272, "c": 7.56, "beta": 106.92}, "sites": [["Tl", "4g", 0, 0.1664, 0], ["Pt", "2c", 0, 0, 0.5], ["Rh", "4h", 0, 0.3319, 0.5], ["Se", "4i", 0.2781, 0, 0.3246], ["Se", "8j", 0.2286, 0.1664, 0.6762]], "relaxed_in": "r²SCAN+rVV10", "before_relaxation": {"source": "a calculated one from the Alexandria database", "space_group": "C2/m", "cell": {"a": 6.589, "b": 11.467, "c": 7.676, "beta": 106.99}, "sites": [["Tl", "4g", 0, 0.1658, 0], ["Pt", "2c", 0, 0, 0.5], ["Rh", "4h", 0, 0.332, 0.5], ["Se", "4i", 0.278, 0, 0.3287], ["Se", "8j", 0.2262, 0.1674, 0.6711]]}}, "values": {"formation_energy_eV_per_atom": -0.456, "energy_above_hull_meV_per_atom": 42, "cohesive_energy_eV_per_atom": 3.97, "band_gap_eV": 0.15, "gap_is_direct": false, "least_direct_gap_eV": 0.49, "density_g_per_cm3": 8.07, "volume_Å3_per_atom": 24.02, "magnetic_order": "none", "formation_energy_with_spin_orbit_eV_per_atom": -0.43, "band_gap_with_spin_orbit_eV": 0.1, "least_direct_gap_with_spin_orbit_eV": 0.34, "dimensions_of_bonding": 3, "is_polar": false, "nearest_neighbours_Å": {"Rh–Se": 2.5, "Pt–Se": 2.52, "Tl–Se": 3.18}, "neighbours": {"Tl": "6 Se (2 at 3.18, 2 at 3.20 and 2 at 3.21 Å) and 3 Tl at 3.75 Å", "Pt": "6 Se (4 at 2.52 and 2 at 2.53 Å) [PtSe₆ octahedron, angles 83 to 97°]", "Rh": "6 Se (2 at 2.50 and 4 at 2.51 Å) [RhSe₆ octahedron, angles 82 to 97°]", "Se1": "2 Rh at 2.51 Å, 1 Pt at 2.53 Å and 2 Tl at 3.20 Å", "Se2": "2 Rh at 2.50 and 2.51 Å, 1 Pt at 2.52 Å and 2 Tl at 3.18 and 3.21 Å"}, "shortest_distances_of_other_pairs_Å": {"Rh–Rh": 3.73, "Pt–Rh": 3.74}, "lowest_mixture_of_other_formulas": [{"formula": "RhSe2", "space_group": "Pnma", "share_of_atoms": 0.409, "formation_energy_eV_per_atom": -0.525, "structure_is_from": "the Materials Project"}, {"formula": "TlPt2Se3", "space_group": "P-3m1", "share_of_atoms": 0.273, "formation_energy_eV_per_atom": -0.496, "structure_is_from": "the Materials Project"}, {"formula": "TlRhSe2", "space_group": "P-3m1", "share_of_atoms": 0.182, "formation_energy_eV_per_atom": -0.496, "structure_is_from": "OQMD"}, {"formula": "Tl2Se", "space_group": "P3", "share_of_atoms": 0.136, "formation_energy_eV_per_atom": -0.424, "structure_is_by_analogy": true}], "energy_above_that_mixture_meV_per_atom": 42}, "notes_on_the_results": {"notes": ["With a gap as narrow as this crystal's, r²SCAN+rVV10 can put the wrong valley lowest, as it does in Ge.", "Through its 6 Se, Tl shares edges with 3 Tl, 2 Pt and 4 Rh, and corners with 2 Pt and 4 Rh. Through its 6 Se, Pt shares edges with 4 Tl and 6 Rh, and corners with 4 Tl. Through its 6 Se, Rh shares edges with 4 Tl, 3 Pt and 3 Rh, and corners with 4 Tl.", "No moments survive from a start with parallel spins.", "The band gap is indirect, from a point near k = (0, 0.33, 0.5) to a point near k = (0.67, 0, −0.31). The least direct gap lies at a point near k = (0, 0.33, 0.5). Here k is in the reciprocal axes of the conventional cell.", "Spin–orbit coupling changes the gap by at most a third, and on average narrows the direct gaps by under a third of the least one, so the bands are taken not to be inverted by it."], "on_the_method": {"known_error": "On compounds with a large volume per atom in our tests, it missed measured formation enthalpies by 0.06 eV per atom and volumes by 1.7% on average. Its competing phases and elements may have used any of our builds. Put on one zero, their energies agreed within 0.13 meV per atom in nine of ten, but about one magnetic run in fifty ended in another state."}}, "run_times": {"relaxation_and_ground_state": ["The learned potential PET-MAD, first guess at the structure, which DFT may not use (11 atoms): 8 s on 4 vCPUs (AMD EPYC).", "Our DFT code, r²SCAN+rVV10 single point, 4 runs (11 atoms): from 8 s (48 k-points, light settings) to 25 s (40 k-points, spin-polarised) on 4 vCPUs (Intel Xeon), summing to 58 s.", "Our DFT code, r²SCAN+rVV10 single point (11 atoms, 192 k-points): 15 s on 16 vCPUs (Intel Xeon).", "Our DFT code, r²SCAN+rVV10 relaxation, 2 runs (11 atoms): 16 s (180 k-points, 4 steps) and 18 s (80 k-points, 7 steps) on 16 vCPUs (Intel Xeon).", "Our DFT code, r²SCAN+rVV10 single point with band energies, 3 runs (11 atoms, 100 k-points): from 8 s (bands at 17 k-points) to 28 s (bands at 161 k-points) on 16 vCPUs (Intel Xeon), summing to 51 s.", "Our DFT code, r²SCAN+rVV10+SOC single point with band energies, 2 runs (11 atoms, 48 k-points): 22 s (bands at 13 k-points) and 28 s (with a search for the band edges over many further k-points) on 16 vCPUs (Intel Xeon).", "Together these used 44 vCPU-minutes."]}}